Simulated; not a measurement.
{"series": "A molecule breaks one of a surface atom's bonds (the etchant: HF; the proton's relay: HF; the surface: amorphous SiO₂ with 4.1 OH per nm²; the site: 2; the bond: to *O (a back bond); the atom's bonds to the solid: 2)", "what_changes": "the atom's end groups", "about": "These values are gathered from the members' own records, and the series may have further members that aren't given here. A pair of members is compared in the methods that have both. The methods disagree on it if two put it in opposite orders, each by more than any stated margin, and it's otherwise too close to tell if one is within that margin. Signs are counted likewise. A percentage is null where the mean size is within the margin. Agreement between methods doesn't show that they're right.", "quantities": [{"quantity": "the barrier from the lowest earlier minimum on the surface to the saddle, in eV"}, {"quantity": "the largest rise on the whole way from the reactants to the products, any desorption included, in eV"}, {"quantity": "the saddle's energy from the gas, in eV", "methods_and_checks": ["Plane-wave PAW DFT on slabs in the DFT code, with no zero-point terms. A learned potential proposed the structures, r²SCAN+rVV10 converged them, and any other method is a single point on those. Where 17 saddles from the same search were set against experiments, mostly for small molecules on silicon and metals, r²SCAN+rVV10's energy from the gas was off by 0.38 eV on average (70% of their mean size), and too low in 16. Against seven measured activation energies of eliminations from silanes, halodisilanes and germanes in the gas, r²SCAN+rVV10 with zero-point terms was off by 0.18 eV on average (8%), and missed our mark on the changes between like reactions (0.28 eV off, or about 100% of their mean size). On those molecules ωB97M-V (7%) and CCSD(T) (5%) met our marks. The highest step of one atom's removal didn't predict the measured activation energies of eight whole etches of Si and SiO₂, and missed our mark. Three of those, all by halogens or their atoms, had a stage for which no path to a stable product was found, and the other five were off by 0.8 eV on average (about 80%). RPBE has no dispersion term, so can put a state that dispersion binds, as it does a large adsorbed molecule, far too high. The methods' agreement is therefore also counted without it. A value “on a cluster” is a hybrid's on the slab, corrected to the named method on a cluster that is cut from it, and so isn't independent of that hybrid's."], "members": [{"member": "(OH)₂", "note": "Its own record lists a doubt.", "r²SCAN+rVV10": -0.1, "CCSD(T) on a cluster": 0.31, "HSE06-D3(BJ)": 0.21, "rev-vdW-DF2": 0.04, "RPBE": 0.88, "ωB97M-V": 0.15}, {"member": "F(OH)", "note": "Its own record lists a doubt.", "r²SCAN+rVV10": -0.44, "CCSD(T) on a cluster": 0.02, "HSE06-D3(BJ)": -0.08, "rev-vdW-DF2": -0.22, "RPBE": 0.68, "ωB97M-V": -0.14}, {"member": "F₂", "note": "Its own record lists a doubt.", "r²SCAN+rVV10": -0.36, "CCSD(T) on a cluster": 0.09, "HSE06-D3(BJ)": -0.08, "rev-vdW-DF2": -0.18, "RPBE": 0.59, "ωB97M-V": -0.06}], "agreement": {"margin": 0.03, "all methods but CCSD(T) on a cluster and RPBE": {"on_each_member's_sign": {"agree": 2, "disagree": 1}, "on_each_pair's_order": {"agree": 2, "disagree": 0, "too_close_to_tell": 1}}, "all methods": {"on_each_member's_sign": {"agree": 0, "disagree": 3}, "on_each_pair's_order": {"agree": 2, "disagree": 1}}, "HSE06-D3(BJ) against r²SCAN+rVV10": {"on_each_member's_sign": {"agree": 2, "disagree": 1}, "on_each_pair's_order": {"agree": 2, "disagree": 0, "too_close_to_tell": 1}, "mean_difference": 0.317, "mean_absolute_difference_as_percent_of_the_mean_size": 105.6, "mean_absolute_difference_in_changes_between_members_as_percent_of_their_mean_size": 23.5}, "rev-vdW-DF2 against r²SCAN+rVV10": {"on_each_member's_sign": {"agree": 2, "disagree": 1}, "on_each_pair's_order": {"agree": 3, "disagree": 0}, "mean_difference": 0.18, "mean_absolute_difference_as_percent_of_the_mean_size": 60.0, "mean_absolute_difference_in_changes_between_members_as_percent_of_their_mean_size": 23.5}, "ωB97M-V against r²SCAN+rVV10": {"on_each_member's_sign": {"agree": 2, "disagree": 1}, "on_each_pair's_order": {"agree": 3, "disagree": 0}, "mean_difference": 0.283, "mean_absolute_difference_as_percent_of_the_mean_size": 94.4, "mean_absolute_difference_in_changes_between_members_as_percent_of_their_mean_size": 14.7}, "CCSD(T) on a cluster against r²SCAN+rVV10": {"on_each_member's_sign": {"agree": 0, "disagree": 2, "too_close_to_tell": 1}, "on_each_pair's_order": {"agree": 3, "disagree": 0}, "mean_difference": 0.44, "mean_absolute_difference_as_percent_of_the_mean_size": 146.7, "mean_absolute_difference_in_changes_between_members_as_percent_of_their_mean_size": 14.7}, "RPBE against r²SCAN+rVV10": {"on_each_member's_sign": {"agree": 0, "disagree": 3}, "on_each_pair's_order": {"agree": 2, "disagree": 1}, "mean_difference": 1.02, "mean_absolute_difference_as_percent_of_the_mean_size": 338.9, "mean_absolute_difference_in_changes_between_members_as_percent_of_their_mean_size": 50.0}}}, {"quantity": "the adsorption energy, in eV"}, {"quantity": "the reaction energy, in eV", "methods_and_checks": ["Plane-wave PAW DFT on slabs in the DFT code, with no zero-point terms. A learned potential proposed the structures, r²SCAN+rVV10 converged them, and any other method is a single point on those. Where 17 saddles from the same search were set against experiments, mostly for small molecules on silicon and metals, r²SCAN+rVV10's energy from the gas was off by 0.38 eV on average (70% of their mean size), and too low in 16. Against seven measured activation energies of eliminations from silanes, halodisilanes and germanes in the gas, r²SCAN+rVV10 with zero-point terms was off by 0.18 eV on average (8%), and missed our mark on the changes between like reactions (0.28 eV off, or about 100% of their mean size). On those molecules ωB97M-V (7%) and CCSD(T) (5%) met our marks. The highest step of one atom's removal didn't predict the measured activation energies of eight whole etches of Si and SiO₂, and missed our mark. Three of those, all by halogens or their atoms, had a stage for which no path to a stable product was found, and the other five were off by 0.8 eV on average (about 80%). RPBE has no dispersion term, so can put a state that dispersion binds, as it does a large adsorbed molecule, far too high. The methods' agreement is therefore also counted without it. A value “on a cluster” is a hybrid's on the slab, corrected to the named method on a cluster that is cut from it, and so isn't independent of that hybrid's."], "members": [{"member": "(OH)₂", "note": "Its own record lists a doubt. It's to the lowest product found. The path's own is -0.45 eV in r²SCAN+rVV10.", "r²SCAN+rVV10": -0.83, "CCSD(T) on a cluster": -0.75, "HSE06-D3(BJ)": -0.73, "RPBE": -0.79, "ωB97M-V": -0.76}, {"member": "F(OH)", "note": "Its own record lists a doubt. It's to the lowest product found, which is at another bond or site than the path. The path's own is -0.35 eV in r²SCAN+rVV10.", "r²SCAN+rVV10": -0.73, "CCSD(T) on a cluster": -0.65, "HSE06-D3(BJ)": -0.62, "rev-vdW-DF2": -0.68, "RPBE": -0.55, "ωB97M-V": -0.69}, {"member": "F₂", "note": "Its own record lists a doubt. It's to the lowest product found, which is at another bond or site than the path. The path's own is -0.31 eV in r²SCAN+rVV10.", "r²SCAN+rVV10": -0.53, "CCSD(T) on a cluster": -0.45, "HSE06-D3(BJ)": -0.49, "rev-vdW-DF2": -0.53, "RPBE": -0.58, "ωB97M-V": -0.49}]}]}